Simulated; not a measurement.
{"formula": "Ba4GdMn3O12", "space_group": "R-3m", "property": "Bader charges", "method": {"name": "r²SCAN+U (U = 1.7 eV on Mn), with Bader's analysis of the density", "program": "our DFT code", "known_error": "In our tests on over 100 crystals, our DFT code's and VASP's mean charges of an element differed by 0.01 e in the median, and by about 0.3 e at most, in perchlorates, where our DFT code's match a calculation with all the electrons."}, "notes": ["A Bader charge is not an oxidation state: in a salt it's usually smaller, and in an alloy it also counts how the atoms share the space.", "Our own script averages the atoms' charges, and gives any maximum of the density on a bond between two like atoms of a non-metal or metalloid to those atoms.", "Electrons between the atoms, as in an electride, count as an atom's unless the density has a maximum there.", "The remaining notes are on the crystal's structure and ground state.", "r²SCAN+U can choose the wrong magnetic order, or give one to a crystal that really has none."], "caution": "The crystal's structure or ground state is in some doubt; see the notes after the results.", "values": {"mean_charges_e": {"Ba": 1.61, "Gd": 2.13, "Mn": 1.97, "O": -1.21}, "mean_basin_volumes_Å3": {"Ba": 22.7, "Gd": 13.3, "Mn": 6.5, "O": 13.0}}, "structure": {"cell": {"a": 5.822, "c": 28.651}, "sites": [["Ba", "6c", 0, 0, 0.1304], ["Ba", "6c", 0, 0, 0.2821], ["Gd", "3a", 0, 0, 0], ["Mn", "3b", 0, 0, 0.5], ["Mn", "6c", 0, 0, 0.4118], ["O", "18h", 0.1461, 0.8539, 0.4582], ["O", "18h", 0.1551, 0.8449, 0.6211]], "relaxed_in": "r²SCAN+U (U = 1.7 eV on Mn)", "starting_structure": "a guess, made by putting other elements into another crystal's structure, and relaxing or resizing it with learned potentials"}, "ground_state": {"method": "r²SCAN+U", "program": "our DFT code", "energy_above_hull_meV_per_atom": 15, "magnetic_order": "ferrimagnetic", "kind_of_order_is_decided_in_this_method": false}, "notes_on_the_results": {"notes": ["The remaining notes are on the crystal's structure and ground state.", "The magnetic order is undecided, since the lowest states are too close to rank with confidence.", "The ground state's Fermi level lies about 0.3 eV below a gap of about 2.5 eV, with 1 hole between them for every 20 atoms. A functional without exact exchange, or a high symmetry, can spread out a carrier that the real crystal traps.", "The crystal comes out as a metal with its U, which suits insulators: a U favours moments, and an order of charges or orbitals that would open a gap can be missed."]}, "run_times": {"this_property": ["Our DFT code, r²SCAN+U single point with Bader charges (20 atoms, 392 k-points, spin-polarised): 2.0 min on 16 vCPUs (Intel Xeon)."]}}